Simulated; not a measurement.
{"material": "amorphous Si₆₈Ca₃₂ oxide", "nominal_atomic_percent": {"Ca": 11.94, "O": 62.69, "Si": 25.37}, "how_its_cells_were_made": "The learned potential PET-MAD-S 1.6 cooled 6 melts of about 100 atoms (starting temperature 3700 to 4500 K) at 81 to 98 K/ps, with its pressure corrected to DFT's, to 45% of their starting temperature, and then to 300 K in a few ps. VASP, in r²SCAN+rVV10 without spin, then relaxed each glass's atoms and volume at 0 K. Springs kept the hot anions from pairing. So fast a quench leaves more disorder than a real glass has, and the composition may really crystallise or unmix.", "cell": "Number 3 of 6. One cell's values scatter about the glass's.", "atoms_in_the_cell": {"Ca": 12, "O": 62, "Si": 25}, "structure": {"method": "A learned potential's quench, last relaxed in r²SCAN+rVV10 by our DFT code.", "cubic_cell_side_angstrom": 11.044, "positions_angstrom": {"Ca": [[4.6, 11.01, 10.72], [0.8, 9.68, 5.82], [5.25, 8.34, 2.52], [0.62, 4.5, 6.97], [10.2, 8.39, 2.53], [2.23, 8.28, 8.88], [10.05, 4.58, 3.65], [4.06, 2.34, 2.05], [5.32, 4.45, 4.56], [2.47, 4.39, 9.43], [7.27, 5.49, 1.68], [4.83, 8.37, 6.0]], "O": [[7.42, 2.53, 4.35], [6.51, 7.53, 7.71], [1.47, 1.92, 2.34], [0.24, 1.67, 9.19], [0.63, 7.2, 1.47], [3.35, 3.88, 3.73], [3.87, 0.12, 6.08], [0.28, 4.34, 9.21], [6.54, 1.73, 6.62], [6.01, 3.58, 2.45], [2.92, 8.59, 1.8], [10.93, 2.99, 0.48], [2.08, 2.87, 7.71], [0.53, 0.99, 6.58], [7.0, 4.22, 10.69], [10.89, 0.87, 4.07], [2.26, 0.02, 4.15], [9.16, 7.45, 7.59], [0.98, 4.4, 2.6], [3.29, 0.16, 1.43], [2.39, 8.07, 5.95], [8.27, 9.94, 2.71], [7.65, 6.02, 5.94], [0.88, 10.35, 2.04], [4.19, 6.16, 5.7], [2.29, 0.22, 8.22], [2.2, 6.0, 7.58], [8.59, 3.7, 2.35], [6.46, 6.31, 3.65], [4.71, 1.26, 3.86], [8.59, 7.51, 1.29], [2.84, 6.58, 0.02], [4.81, 0.79, 8.43], [5.86, 3.17, 8.64], [9.14, 5.56, 10.7], [6.41, 9.66, 9.48], [7.33, 0.96, 9.05], [0.26, 8.95, 7.89], [4.53, 9.58, 4.18], [8.89, 9.89, 8.63], [7.36, 8.42, 4.77], [5.35, 6.57, 1.09], [9.09, 3.12, 9.61], [10.8, 3.27, 5.32], [6.01, 10.11, 1.28], [7.41, 10.91, 4.99], [2.23, 9.68, 10.62], [1.65, 5.58, 4.98], [7.94, 5.2, 8.35], [4.81, 7.48, 9.73], [9.16, 6.6, 3.85], [10.03, 7.99, 10.02], [7.46, 7.36, 10.03], [2.84, 6.24, 2.68], [2.48, 3.55, 0.54], [8.28, 10.65, 0.11], [5.07, 2.25, 10.97], [4.07, 9.35, 7.98], [7.43, 1.28, 1.98], [9.11, 1.43, 6.03], [4.6, 4.87, 10.17], [9.82, 9.43, 4.72]], "Si": [[7.83, 6.54, 7.45], [2.29, 10.0, 1.13], [3.76, 10.87, 7.63], [2.65, 6.48, 6.07], [7.36, 2.73, 2.7], [8.3, 9.72, 4.36], [6.24, 8.06, 9.25], [9.9, 8.61, 8.51], [1.31, 1.5, 7.96], [6.16, 1.66, 8.17], [1.2, 3.23, 1.4], [7.72, 6.83, 4.49], [1.14, 0.55, 3.11], [5.59, 3.53, 10.22], [2.19, 7.14, 1.49], [8.32, 4.52, 9.78], [3.95, 0.01, 4.43], [10.6, 1.7, 5.46], [7.43, 10.76, 1.54], [4.46, 6.35, 10.88], [8.89, 7.18, 10.83], [7.8, 10.56, 9.61], [7.61, 1.39, 5.47], [2.26, 4.98, 3.53], [10.7, 3.03, 9.9]]}}, "density": {"method": "The volume that VASP's r²SCAN+rVV10 gave after the learned potential's quench.", "known_error": "It was 4% from the measured density (root mean square) in 45 oxide glasses and dense films.", "g_per_cm3": 2.68}, "thermal_conductivity": {"method": "Calculated by the harmonic theory of Allen and Feldman, in r²SCAN+rVV10 without spin, by our plane-wave PAW DFT code. That relaxed the cell's atoms again at its volume, to 0.003 eV/Å, and found its force constants by perturbation theory, at 500 eV and Γ. They were interpolated to 4×4×4 wavevectors, with the long-ranged forces of the Born charges. A mode's diffusivity sums its couplings to the others by the heat flux, and we gave that sum's delta function a Gaussian's standard deviation of 1.4 meV, which is four spacings of the lower half of the modes. The modes have Bose–Einstein statistics, and the structure is frozen at every temperature. Anharmonicity, the long free paths of sound waves, any electrons' heat and a film's interfaces are left out.", "known_error": "It usually reads low, and it failed its check on films. For about 55 bulk oxide glasses at room temperature, it gave a median 0.8 of the measured value, and 0.65 to 1.1 for eight in ten. About a quarter of those were measured as diffusivities, which we multiplied by our own heat capacities. For 19 oxide and nitride films the median was 0.8 too, but that range was 0.5 to 1.6, and it predicted the changes between one laboratory's films no better than assuming none. In–Zn and In–Ga–Zn oxides read 0.45 to 0.75, and no oxide of Hf or Zr could be checked. Other temperatures are nearly unchecked, and the cold values can be much lower still, as Si₃N₄'s was at 100 K.", "at_300_k_w_per_m_k": 0.865, "along_x_y_and_z_at_300_k_w_per_m_k": [0.695, 0.94, 0.962], "by_temperature_w_per_m_k": {"100 K": 0.459, "150 K": 0.626, "200 K": 0.735, "250 K": 0.811, "300 K": 0.865, "400 K": 0.94, "500 K": 0.986, "600 K": 1.02}}, "dielectric_response": {"method": "Perturbation theory in r²SCAN+rVV10 by our DFT code, on a shifted 2×2×2 mesh, with the ions' part from the harmonic modes at Γ. One soft mode can dominate that part in a cell.", "known_error": "These weren't themselves checked against measurements. In 356 oxide cells both constants were a median 2% above those of a method in VASP, whose static constant erred by about 25% against measured oxides. That one was 1.6 to 1.8 times too high for five of nine films with much La or Zr, and only 0.4 to 0.6 of the four highest measured constants, those of Nb₂O₅, SrTa₂O₆, LaLuO₃ and a bismuth borate.", "electronic_dielectric_constant": 2.53, "static_dielectric_constant": 6.72, "mean_born_charges_e": {"Ca": 2.35, "O": -1.73, "Si": 3.16}}, "run_times": ["r²SCAN+rVV10 relaxation, perturbation theory with a field and Allen–Feldman sums in our DFT code (99 atoms): 416 s on 16 vCPUs (AMD EPYC)."]}